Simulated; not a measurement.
{"step": "NiCp(NO)* → Ni(Cp)* + NO*", "covered_by": "H*, 9 in the cell, or 7.8 a nm²", "abbreviations": {"Cp": "cyclopentadienyl, C5H5"}, "face": "NiSi₂(111)", "about": "Part of a network of reactions for the thermal atomic layer deposition of NiSi2 on itself. The slab was cut from the crystal at rev-vdW-DF2's lattice (a = 5.437 Å), and is 10.9 Å thick, with its lowest 50% of atoms held and Si outermost. In rev-vdW-DF2 it had the lowest surface energy of 18 endings of 9 low-index faces that aren't polar, each in its smallest cell, at chemical potentials midway between those of the film's equilibria with its two neighbouring solids. In rev-vdW-DF2's tests of this slab with Cl, CO and an adatom, a finer k-mesh than the energies' moved an energy of adsorption by up to 0.02 eV (2.5%), a wider cell (where the site was the same) by 0.009 eV (1.1%), and more held layers by 0.01 eV (1.2%), where the percentages are of those energies' mean size.", "method": "Plane-wave PAW DFT in our DFT code. rev-vdW-DF2 made the structures and vibrations, from starts that learned potentials proposed, and r²SCAN+rVV10, optB88-vdW and RPBE are single points on those structures. optB88-vdW is close kin to rev-vdW-DF2, so their agreement shows little. RPBE has no dispersion, so it binds large fragments too weakly, to the slab and to each other. A star marks what is adsorbed. Energies are electronic, with no zero-point energy unless they say so. PET-MAD ran with D3 dispersion. The slab is Ni36Si72, with its lowest 54 atoms held, in a cell of 1.15 nm² by 27.5 Å, with a dipole correction. Its k-mesh is 2×2 shifted for structures and 3×3 shifted for energies, which are extrapolated from a Gaussian smearing of 0.2 eV. Each energy had a search for lower electronic states. rev-vdW-DF2's also tested for a magnet, and the other methods have spin only where it found one. In a bond or a structure the slab's atoms are marked (s) and the layer's (l), and z is from the slab's highest atom under the layer alone. Atoms count as bonded within 1.22 times the sum of their covalent radii plus 0.1 Å, and hollows of different stacking aren't told apart. Wavenumbers are with the slab held still, so by the reduced mass the stretch of a bond to one of its atoms is too low, by up to about half where that atom is much the lighter. The layer is held still too, so the stretch of a heavy atom's bond to one of its light atoms can be several times too low. The layer's copies are spectators, and whatever the equation names is added to them. Every structure has that same count, which stay whole on the slab but are arranged anew, and its energy is taken against the layer alone, as its own search arranged it, which needn't be the lowest way. What is added can squeeze the spectators into the rest of a small cell, which can cost more than on a wide face at this coverage. Only a metal atom that is added, bare or in a complex, may bond to spectators, and not if one of its ligands is their like. Any other bond to one counts as another species, and so as another step. Whether such a layer would form, or last at a process's temperature, isn't tested here. Each reactant and product is at its lowest found, in a cell of its own with the whole layer. But NiCp(NO)* was sought by landing the free molecule, so a lower form may lie behind a barrier. A path may pass through such a form, and the values still count from the given one.", "the_layer_alone_in_rev-vdW-DF2": {"copies_by_their_bonds": {"H to 1 Si": 9}}, "search": "The learned potential PET-MAD began 18 scans and 40 guesses with the bonds half made, tried tops in 112 further arrangements of the spectators, and refined the lowest. DFT tried 3 of its lowest paths, and a lower one may exist. Moves between sites, of the spectators too, are taken to be faster than the step.", "known_errors": ["Against 15 barriers of small molecules on Ru, Rh, Ir and NiAl, derived from measurements (three are those of functionals that match molecular beams, one of them RPBE), the mean absolute error was 0.41 eV (46% of the mean size) in rev-vdW-DF2, 0.50 (55%) in r²SCAN+rVV10, 0.35 (39%) in optB88-vdW and 0.16 (18%) in RPBE. On average rev-vdW-DF2 put the 7 from the gas 0.56 eV (77%) too low, the 5 splittings on the surface 0.29 eV (31%) too low and the 3 recombinations 0.28 eV (22%) too high. In rev-vdW-DF2, 29 differences between them of over 0.2 eV (0.87 on average) were 58% off, and 86% had the right sign. So rev-vdW-DF2 missed our pass mark (0.2 eV and 25%, with differences under 50% off and 85% right in sign). RPBE met it. Trends between faces are barely tested. No measured case had a halogen, a precursor or a large ligand, or was on Mo or a silicide.", "In all 26 whole reactions that were checked against tabulated enthalpies (of metal halides, carbonyls and RuO₄), all four methods put the way from the gaseous precursor to the film too far uphill, by a mean 1.6 to 1.9 eV a molecule (47% to 57% of the mean size). Their spread doesn't show this error, and how it's shared among the steps is unknown.", "That check is of clean faces. Among spectators only two values were checked, water's binding among O on Ru and CO's barrier to burning among O on Rh (with 0.44 of a layer, against the measured 0.5), and the mean absolute error was 0.18 eV (20% of the mean size) in rev-vdW-DF2, 0.33 (37%) in r²SCAN+rVV10, 0.18 (21%) in optB88-vdW and 0.27 (30%) in RPBE. These are too few for a pass.", "A lower arrangement may exist. A fragment that is no step's reactant has seldom had such a start.", "Of 161 random states and tops on covered faces, a search twice as long from another seed found one lower by over 0.1 eV for 29 (18%), by 1.12 eV at most, and only a higher one for 25. It found one for 1 of the 2 that had none.", "In 14 random cases with no spin in the narrower cells, VASP's r²SCAN+rVV10 gave the saddles' heights over their two ends within 0.008 eV of this program's on average (1.0% of their mean size), and 0.04 eV at worst."], "outcome": "The top is a saddle that was converged on DFT's forces, with a negative curvature along its mode. DFT relaxations from its two sides gave the structures before and after it. Those could stop at 0.05 eV/Å, so either may be a shelf and no true minimum.", "top_above_the_reactants_eV": {"covered": {"rev-vdW-DF2": 0.59, "r²SCAN+rVV10": 0.62, "optB88-vdW": 0.6, "RPBE": 0.59, "range": "0.03 eV, 5% of their mean size (0.03 eV without RPBE)"}, "clean": {"rev-vdW-DF2": 0.45, "r²SCAN+rVV10": 0.51, "optB88-vdW": 0.55, "RPBE": 0.41}}, "top_above_the_free_molecule_eV": {"covered": {"rev-vdW-DF2": 0.05, "r²SCAN+rVV10": -0.06, "optB88-vdW": 0.0, "RPBE": 1.57, "range": "1.63 eV, 388% of their mean size (0.11 eV without RPBE)", "signs": "differ"}, "clean": {"rev-vdW-DF2": -1.09, "r²SCAN+rVV10": -1.33, "optB88-vdW": -1.16, "RPBE": 0.22}}, "rise_of_the_top_from_the_clean_face_eV": {"rev-vdW-DF2": 1.14, "r²SCAN+rVV10": 1.26, "optB88-vdW": 1.17, "RPBE": 1.36, "range": "0.22 eV, 18% of their mean size (0.12 eV without RPBE)", "signs": "agree"}, "entrance": "PET-MAD pressed the molecule through the layer onto the slab and lifted it off in several ways, and DFT relaxed only the highest point of the lowest one or two, with the height of its centre held and springs that keep its bonds from stretching far, which can raise it. A point whose layer then moved by over 0.8 Å is passed over, so the easiest way in may be lower. It lay 3.2 Å from the slab, and at -0.32 eV against the free molecule in rev-vdW-DF2. So no clear barrier over the gas was seen, but the potential may hide one further in. The layer moved by up to 0.4 Å in that relaxation, so a point further in may lie higher.", "rates": {"about": "By transition-state theory, at kT/h over the highest in free energy of the top and the two sides, with no tunnelling, diffusion or count of equivalent paths. Where two fragments meet, a constant is per site, and is to be multiplied by both coverages. The adsorbate's atoms vibrate harmonically on a rigid slab, with imaginary modes and those under 50 cm⁻¹ raised to that, which understates the entropy of what is loosely bound. They leave out the layer's own vibrations and the entropy of its arrangements. The products apart have no energy here, so no rise to them is counted.", "°C": [200, 300, 400], "forward": {"rev-vdW-DF2_zero_point_change_to_the_top_eV": -0.03, "rev-vdW-DF2_prefactor_over_the_top_at_300_°C_per_s": "3.7e+12", "log10_rate_constant_per_s": {"rev-vdW-DF2": [6.5, 7.6, 8.4], "r²SCAN+rVV10": [6.2, 7.3, 8.1], "optB88-vdW": [6.4, 7.5, 8.3], "RPBE": [6.6, 7.6, 8.4], "range": [0.4, 0.3, 0.3], "range_without_RPBE": [0.3, 0.3, 0.3]}}, "from_the_gas": {"about": "Of an ideal gas that is trapped at every collision, and then either leaves or takes this step, on 15 sites a nm². It assumes a free way to where the path begins, which may be a ready hole in the layer, so the real chance may be orders of magnitude lower.", "collisions_per_site_and_s_at_10_Pa": [6500.0, 5900.0, 5500.0], "log10_chance_per_collision_if_the_way_in_is_free": {"rev-vdW-DF2": [-5.7, -5.5, -5.3], "r²SCAN+rVV10": [-4.4, -4.5, -4.5], "optB88-vdW": [-5.1, -5.1, -5.0], "RPBE": [-21.9, -18.9, -16.7], "range": [17.5, 14.4, 12.2], "range_without_RPBE": [1.3, 1.0, 0.8]}}}, "in_rev-vdW-DF2": {"apart": {"NiCp(NO)*": "Ni to 1 Si; N to 1 Ni and 1 Si; O to 1 Si"}, "along_the_path": {"before": {"eV_against_the_top_on_the_structures_mesh": -0.29, "parting_Ni1–N12_Å": 1.9, "bonded": "Ni to 2 Si; N to 1 Ni and 1 Si; O to 1 Si"}, "top": {"eV_against_the_top_on_the_structures_mesh": 0.0, "parting_Ni1–N12_Å": 2.3, "bonded": "Ni to 1 Ni and 2 Si; N to 1 Ni and 1 Si; O to 1 Si"}, "after": {"eV_against_the_top_on_the_structures_mesh": -0.34, "parting_Ni1–N12_Å": 3.27, "bonded": "Ni to 1 Ni and 2 Si; N to 1 Ni and 1 Si; O to 1 Si"}}, "at_the_top": {"bonds_to_the_slab_Å": {"Ni1–Si(s)": [2.3, 2.43], "Ni1–Ni(s)": [2.73], "N12–Si(s)": [1.8], "N12–Ni(s)": [1.99], "O13–Si(s)": [1.75]}, "own_bonds_Å": {"Ni1–C2": 2.14, "Ni1–C4": 2.15, "C2–C4": 1.43, "Ni1–C6": 2.15, "C4–C6": 1.42, "Ni1–C8": 2.16, "C6–C8": 1.44, "Ni1–C10": 2.17, "C2–C10": 1.43, "C8–C10": 1.42, "Ni1–N12": 2.3, "N12–O13": 1.5}, "bader_charge_e": -1.7, "bader_charges_e": {"Ni1": 0.33, "C2": -0.1, "C4": -0.09, "C6": -0.1, "C8": -0.11, "C10": -0.07, "N12": -0.94, "O13": -0.95}, "work_function_eV": {"the_layer_alone": 4.84, "with_it": 4.21}, "moment_of_the_cell_μB": 0.79, "wavenumbers_cm-1": "32i 53 63 85 127 146 182 243 270 313 316 420 520 543 550 561 713 783 789 804 808 811 877 884 986 998 1035 1036 1108 1243 1313 1320 1399 1415 3129 3135 3144 3147 3157", "to_the_nearest_spectators_Å": ["H5–H(l) 2.46", "O13–H(l) 2.48", "O13–H(l) 2.68"], "structure_Å": "Ni1 0.00 0.00 1.60; C2 -1.17 0.13 3.39; H3 -2.24 -0.08 3.43; C4 -0.58 1.41 3.12; H5 -1.11 2.33 2.91; C6 0.83 1.24 3.15; H7 1.57 2.02 2.97; C8 1.11 -0.14 3.45; H9 2.10 -0.58 3.56; C10 -0.12 -0.81 3.62; H11 -0.26 -1.87 3.81; N12 -0.84 -2.04 0.94; O13 -2.00 -2.78 1.54; Ni(s) 0.35 1.35 -0.74; Si(s) 2.00 0.07 0.23; Si(s) -1.62 0.34 0.00; Ni(s) -1.51 -1.86 -0.92; Si(s) 0.41 -3.01 0.10; Si(s) -3.15 -3.03 0.25; H(l) 0.43 3.63 1.49; H(l) -3.53 -4.58 0.81; H(l) -4.55 -2.40 0.83"}}, "notes": ["The two faces' tops are bound in unlike ways, so their difference includes a change of path.", "In RPBE the reactant lies above the free molecule at this structure, so barriers and rates from that state mean little there."], "run_times": ["a search for a fragment's layers with the learned potential PET-MAD (135 atoms): 2,853 s on 16 vCPUs (AMD EPYC).", "anneals by molecular dynamics, and relaxations with a learned potential, and not DFT (117 atoms): 87 s on one shared H100.", "relaxations with a learned potential, and not DFT (117 atoms): 1 s on one shared H100.", "rev-vdW-DF2 relaxation of a slab in our DFT code, 5 runs (117 atoms): 74 to 86 s each on 16 vCPUs (AMD EPYC, Intel Xeon).", "rev-vdW-DF2 single point on a slab in our DFT code, with a search for lower electronic states, 3 runs (117 atoms): 33 to 423 s each on 16 vCPUs (AMD EPYC, Intel Xeon).", "a search for a fragment's poses with the learned potential PET-MAD (121 atoms): 2,072 s on 16 vCPUs (Intel Xeon).", "a search for a step's saddles with the learned potential PET-MAD, 2 runs (121 to 130 atoms): 2,656 to 3,292 s each on 16 vCPUs (AMD EPYC, Intel Xeon).", "a search for a fragment's poses among spectators with the learned potential PET-MAD (130 atoms): 1,646 s on 16 vCPUs (Intel Xeon).", "rev-vdW-DF2 search for a saddle and its ends in our DFT code, with the learned potential PET-MAD choosing the steps (130 atoms): 3,618 s on 16 vCPUs (Intel Xeon).", "r²SCAN+rVV10 single point on a slab in our DFT code, with a search for lower electronic states (117 atoms): 357 s on 16 vCPUs (Intel Xeon).", "optB88-vdW single point on a slab in our DFT code, with a search for lower electronic states (117 atoms): 199 s on 16 vCPUs (Intel Xeon).", "RPBE single point on a slab in our DFT code, with a search for lower electronic states (117 atoms): 34 s on 16 vCPUs (AMD EPYC).", "rev-vdW-DF2 single point on a slab in our DFT code, with a search for lower electronic states (130 atoms): 180 s on 32 vCPUs (AMD EPYC).", "r²SCAN+rVV10 single point on a slab in our DFT code, with a search for lower electronic states (130 atoms): 234 s on 32 vCPUs (AMD EPYC).", "optB88-vdW single point on a slab in our DFT code, with a search for lower electronic states (130 atoms): 218 s on 32 vCPUs (Intel Xeon).", "RPBE single point on a slab in our DFT code, with a search for lower electronic states (130 atoms): 175 s on 32 vCPUs (Intel Xeon).", "rev-vdW-DF2 force constants of an adsorbate by finite differences in our DFT code, 3 runs (130 atoms): 965 to 1,508 s each on 16 vCPUs (Intel Xeon)."]}